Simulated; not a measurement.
{"series": "The residual resistivity of amorphous W–B–N with W:B about 4:1", "what_changes": "the share of N", "about": "These values are gathered from the members' own records, and the series may have further members that aren't given here. A pair of members is compared in the methods that have both. The methods disagree on it if two put it in opposite orders, each by more than any stated margin, and it's otherwise too close to tell if one is within that margin. Signs are counted likewise. A percentage is null where the mean size is within the margin. Agreement between methods doesn't show that they're right.", "quantities": [{"quantity": "the residual resistivity, in µΩ·cm", "methods_and_checks": ["The Kubo–Greenwood formula on plane-wave DFT in VASP, with our own extrapolation from an added scattering rate η to none, in three glasses of about 140 atoms that a learned potential quenched, with their atoms at rest after relaxations by a learned potential and then PBEsol. The cells' scatter leaves a value unsure by several per cent or more, in all the methods alike, so close members' order is unsure. We haven't tested the size of the glass's cell, or the speed of its quench. This method missed its lab check on glasses. r²SCAN (or PBEsol, for one with moments) was off by a factor of 1.5 on average, where our limit for passing is 1.35, against the measured resistivities of 14 amorphous alloys of transition metals with Si, Al or N. It was too low for 12 of them, and sevenfold too low for the richest in Si. It also put two of Ti with Si in the wrong order, among three pairs that differ only in composition. All were of two elements, only one had N, and none had Cu, Ru, Rh, Ir, B, C, O or two transition metals."], "members": [{"member": "10.0 at.% N", "r²SCAN": 163.0, "PBEsol": 157.0, "LDA": 155.0}, {"member": "25.0 at.% N", "note": "Up to 2 of a cell's light atoms ended within 1.6 Å of another, and so are bonded to each other.", "r²SCAN": 186.0, "PBEsol": 177.0, "LDA": 175.0}, {"member": "40.0 at.% N", "note": "Up to 21 of a cell's light atoms ended within 1.6 Å of another, and so are bonded to each other. A relaxation stopped early, with forces of up to 0.12 eV/Å and pressures of up to 0.0 GPa.", "r²SCAN": 276.0, "PBEsol": 256.0, "LDA": 254.0}], "agreement": {"margin": 10.0, "all methods": {"on_each_member's_sign": {"agree": 3, "disagree": 0}, "on_each_pair's_order": {"agree": 3, "disagree": 0}}, "PBEsol against r²SCAN": {"on_each_member's_sign": {"agree": 3, "disagree": 0}, "on_each_pair's_order": {"agree": 3, "disagree": 0}, "mean_difference": -11.7, "mean_absolute_difference_as_percent_of_the_mean_size": 5.6, "mean_absolute_difference_in_changes_between_members_as_percent_of_their_mean_size": 12.4}, "LDA against r²SCAN": {"on_each_member's_sign": {"agree": 3, "disagree": 0}, "on_each_pair's_order": {"agree": 3, "disagree": 0}, "mean_difference": -13.7, "mean_absolute_difference_as_percent_of_the_mean_size": 6.6, "mean_absolute_difference_in_changes_between_members_as_percent_of_their_mean_size": 12.4}}}]}